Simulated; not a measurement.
{"formula": "Y2Rh4SnGe3", "space_group": "P-4m2", "property": "Mössbauer parameters", "of": {"nucleus": "119Sn"}, "method": {"name": "r²SCAN", "program": "dft", "known_error": "In our tests its isomer shifts missed 27 measured ones by 0.12 mm/s on average, and its splittings were typically a quarter off, and too large for tin(II)."}, "notes": ["The parameters are for atoms at rest. Velocities are for the γ ray of 23.87 keV. The splitting has the sign of eQVzz, for the excited level's tabulated quadrupole moment Q of −132 mb (Stone, IAEA, INDC(NDS)-0833, 2021).", "The isomer shift is against CaSnO₃ or SnO₂, from the density at the nucleus by a straight line that is fitted to the measured shifts of 27 sites. How well it ranks similar crystals hasn't been tested.", "Spin–orbit coupling is left out, which can move the gradients at and beside Sn. In our tests it moved some heavy elements' by next to nothing, and Bi's in Bi₂Se₃ by over half."], "structure": {"cell": {"a": 4.178, "c": 10.45}, "sites": [["Y", "2g", 0, 0.5, 0.2436], ["Rh", "1a", 0, 0, 0], ["Rh", "1b", 0.5, 0.5, 0], ["Rh", "2g", 0, 0.5, 0.6453], ["Sn", "1c", 0.5, 0.5, 0.5], ["Ge", "1d", 0, 0, 0.5], ["Ge", "2g", 0, 0.5, 0.8742]], "relaxed_in": "r²SCAN", "starting_structure": "a calculated one from the Alexandria database"}, "values": {"sites": {"Sn": {"isomer_shift_mm_per_s": 1.54, "quadrupole_splitting_mm_per_s": 1.08, "Vzz_1e21_V_per_m2": -13.0, "asymmetry": 0, "Vzz_axis": "along c"}}}, "ground_state": {"method": "r²SCAN", "program": "dft", "energy_above_hull_meV_per_atom": 55, "magnetic_order": "none"}, "notes_on_the_results": {"notes": ["By Löwdin's projections, Sn's valence shell holds 1.26 s and 2.72 p electrons, of which the p orbital along the axis of Vzz holds 1.05 electrons, and the two across it 0.84 each on average. These counts move charge from anions to cations, so they compare only between sites with like neighbours, and to about 0.03 electron. In our tests such counts followed large changes of a gradient, but not always those of about 10%. In a few test crystals an s electron was worth about +3.6 mm/s of shift, and a p electron −0.4."]}, "run_times": {"this_property": ["r²SCAN single point with electric field gradients (10 atoms, 2,250 k-points): 41 s on 16 vCPUs (Intel Xeon).", "r²SCAN single point with electric field gradients (10 atoms, 968 k-points): 88 s on 4 vCPUs (Intel Xeon).", "r²SCAN single point (10 atoms, 486 k-points): 81 s on 4 vCPUs (Intel Xeon).", "Together these used 22 vCPU-minutes."]}}